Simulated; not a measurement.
{"formula": "MoSeS", "space_group": "R3m", "property": "point defect", "of": {"defect": "interstitial Se"}, "method": {"name": "r²SCAN+rVV10 supercell at one k-point, searched from several starting structures in PBEsol, corrected for its size, and set against HSE06's band edges", "program": "VASP 6.6.1, with our DFT code for the band edges and the permittivity, and pydefect 0.10.1 for the correction", "known_error": "This sort of defect wasn't checked systematically, but donors' levels deeper than 0.1 eV were 0.4 eV from measured ones on average, and anion vacancies' 0.6 eV; formation energies were 0.5 eV off for Schottky and Frenkel pairs, nearly all in halides, and a like calculation of neutral oxygen vacancies was 0.8 eV off."}, "notes": ["Charges from +2 to −2 were calculated, in a supercell of 48 atoms whose images lie 9.8 Å apart. There, at one mean-value k-point, away from Γ, VASP relaxed 23 defect structures with PBEsol, and then, with r²SCAN+rVV10, the best at each charge that the defect held. A relaxation stops, often at its first step in the second functional, once it is predicted to gain under 4 meV more in the first or 8 meV in the second, and that gain is counted. One that runs out of steps may have up to 50 meV left. The size correction (after Kumagai and Oba) uses a static permittivity of 6.6 to 16.0 by axis."], "caution": "The crystal's structure or ground state is in some doubt; see the notes after the results.", "values": {"host_band_gap_eV": 1.37, "stable_charges": [0], "transition_levels": [], "formation_energy_with_fermi_level_at_valence_band_top_eV": {"+2": 4.25, "+1": 3.96, "0": 3.55, "-1": 5.81, "-2": 6.98}, "formation_energy_with_fermi_level_in_mid_gap_eV": 3.55, "growth_for_these_energies": {"favours_the_defect": "most", "chemical_potentials_from_elements_at_0_K_eV": {"Se": 0.0}, "in_equilibrium_with": ["the phases into which the crystal would decompose, in its place", "elemental Se"]}, "opposite_growth": {"chemical_potentials_from_elements_at_0_K_eV": {"Se": -1.13}, "in_equilibrium_with": ["the phases into which the crystal would decompose, in its place", "elemental Mo", "solid MoS₂ from the Materials Project"], "adds_to_formation_energy_eV": 1.13}}, "structure": {"cell": {"a": 3.24, "c": 19.014}, "sites": [["Mo", "3a", 0, 0, 0], ["Se", "3a", 0, 0, 0.4223], ["S", "3a", 0, 0, 0.2534]], "relaxed_in": "r²SCAN+rVV10", "starting_structure": "a calculated one from the Open Quantum Materials Database"}, "ground_state": {"method": "r²SCAN+rVV10", "program": "our DFT code", "energy_above_hull_meV_per_atom": 7, "magnetic_order": "none"}, "notes_on_the_results": {"notes": ["Aligned by the mean electrostatic potential, HSE06's valence-band top lies 0.24 eV below r²SCAN+rVV10's, and its conduction-band bottom 0.19 eV above r²SCAN+rVV10's, whose gap is 0.94 eV with the supercell's settings. Unless it is said below, a deep level stays put while those edges move, so its depth changes by that edge's shift.", "The defect is neutral at every Fermi level, with no level in the gap. No positive state was found to be stable in the gap (though the crossing (+1/0) lies only 0.40 eV inside the valence band). No negative state was found to be stable in the gap (though the crossing (0/−2) lies only 0.35 eV inside the conduction band).", "At a charge of 0, it has 3 Mo at 2.50 to 2.55 Å, and one S atom has moved 3.6 Å away from it.", "At a charge of −2 it or the atoms near it can rearrange, but the best such structure that was found misses being stable by 0.69 eV where it comes nearest: it has 3 Se at 2.52 to 2.57 Å and 3 S at 2.60 Å.", "These energies put the crystal 7 meV per atom above its competing phases of other formulas, which is within the functional's error, so it is taken as level with them, which narrows the chemical potentials' range or fixes them.", "At a charge of +1, where it isn't stable, the last carriers may be the band's own, which only so small a cell holds near the defect. Only its likeliest places were calculated, so a lower one may have been missed. At a charge of 0 it has pushed one S so far that it may have taken that atom's site, and left that atom as the interstitial. The two may then cost less apart. Only the nearest neighbours are listed, so longer bonds may be left out.", "The remaining notes are on the crystal's structure and ground state.", "At its size, the gap in r²SCAN+rVV10 is typically 20 to 40% too narrow, by our tests, and can be under half the real one."]}, "run_times": {"this_property": ["Our DFT code, r²SCAN single point, 2 runs (3 atoms): 4 s (196 k-points) and 4 s (722 k-points) on 4 vCPUs (AMD EPYC).", "Our DFT code, r²SCAN single point with band energies, 3 runs (3 atoms): from 3 s (196 k-points, bands at 37 k-points) to 7 s (432 k-points, bands at 4 k-points) on 4 vCPUs (AMD EPYC), summing to 15 s.", "Our DFT code, HSE06 single point with band energies (3 atoms, 432 k-points, bands at 3 k-points): 31 s on 16 vCPUs (AMD EPYC).", "Our DFT code, r²SCAN DFPT Γ-point phonons, permittivity and Born charges with their ground state (3 atoms, 338 k-points, further k-points of its own for the field's response): 37 s on 4 vCPUs (AMD EPYC).", "pydefect, finite-size charge corrections, 18 runs: 2 to 3 s each on 4 vCPUs (AMD EPYC), summing to 42 s.", "Its runs, timed or not, include those on the perfect crystal, and any on an element, but not those behind its hull of competing phases."]}}